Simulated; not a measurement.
{"formula": "Ag2VO2(AsO4)", "space_group": "P-1", "property": "quasiparticle band gap", "method": {"name": "G₀W₀ from r²SCAN with the DFT code's correction for the incomplete basis, without phonons or spin–orbit coupling, but for the values that name the coupling", "program": "The DFT code, with the basis correction from", "known_error": "In our tests on 28 compounds of Ti, V or Cr, G₀W₀ from r²SCAN with the basis correction and the self-energy's diagonal alone missed 9 measured band gaps by 0.3 eV on average (by 6% in the median) and by 0.9 at worst, and was too wide in 7 and too narrow in 2. It lay from 0.27 eV below to 2.61 eV above the 19 measured optical gaps, which excitons can lower, and differed from them by 32% in the median. Spin–orbit coupling was included in 24 of those tests."}, "notes": ["For the gap with spin–orbit coupling, each band edge is moved as the coupling moves it in r²SCAN.", "Excitons absorb light below this gap: by some tens of meV in a covalent semiconductor, by up to several tenths of an eV in an oxide, and by 1 to 4 eV where molecular ions or separate groups, such as NO₂⁻ or VO₄³⁻, hold them.", "Coordinates of k are in the reciprocal axes of the conventional cell."], "caution": "Some of these results are doubtful; see the notes after them.", "structure": {"cell": {"a": 6.424, "b": 6.376, "c": 7.098, "alpha": 92.69, "beta": 115.85, "gamma": 89.47}, "sites": [["Ag", "2i", 0.1098, 0.3851, 0.2106], ["Ag", "2i", 0.3136, 0.5956, 0.6514], ["V", "2i", 0.1196, 0.08, 0.7296], ["As", "2i", 0.3461, 0.8504, 0.1906], ["O", "2i", 0.0022, 0.7952, 0.4999], ["O", "2i", 0.1653, 0.9966, 0.2579], ["O", "2i", 0.2103, 0.2685, 0.9083], ["O", "2i", 0.2259, 0.8114, 0.926], ["O", "2i", 0.3963, 0.6191, 0.3075], ["O", "2i", 0.4075, 0.0053, 0.7201]], "relaxed_in": "r²SCAN", "starting_structure": "a calculated one from the Materials Project"}, "values": {"band_gap_eV": 3.4, "gap_type": "indirect, but nearly direct", "valence_top_at": "zone-boundary point k = (0.5, 0, 0)", "conduction_bottom_at": "near k = (−0.43, 0.06, 0.19)", "least_direct_gap_eV": 3.42, "least_direct_gap_at": "zone-boundary point k = (0.5, 0, 0)", "numerical_error_eV": 0.26, "quasiparticle_weight_at_valence_top": 0.74, "quasiparticle_weight_at_conduction_bottom": 0.71, "gap_between_the_same_states_in_r²SCAN_eV": 1.7, "gap_between_the_same_states_with_bare_exchange_eV": 14.0, "band_gap_with_spin_orbit_eV": 3.37, "least_direct_gap_with_spin_orbit_eV": 3.39}, "ground_state": {"method": "r²SCAN", "program": "dft", "energy_above_hull_meV_per_atom": 1, "band_gap_eV": 1.7, "magnetic_order": "none"}, "notes_on_the_results": {"notes": ["At their nearest, the two edges' k-points lie 0.24 Å⁻¹ apart.", "Other k-points, in another valley or along a flat band, lie so near an edge in energy that whether the gap is direct is too close to tell. Taken at face value, the valence band is 0.01 eV lower at a point near k = (0.27, 0.33, 0.17) than at the zone-boundary point k = (0.5, 0, 0), and the conduction band is 0.04 eV higher at the zone-boundary point k = (0.5, 0, −0.5) than at a point near k = (−0.43, 0.06, 0.19).", "In r²SCAN the valence-band top is at a point near k = (0.28, 0.35, 0.18), where G₀W₀'s band is too near its own top to tell which is higher.", "On 27 k-points, with the screening and the empty bands cut off at 100 eV, G₀W₀'s gap is an unconverged 3.41 eV between the final edge states. Extrapolating the mesh, from 12 and 27 points, changes that by −0.01 eV. The DFT code's own correction for the incomplete basis, taken from two further runs on that finer mesh, one without it and one with it and with the program's own choice of bands and screening cutoff, changes it by 0.00 eV. An edge lies between the mesh's points, where the correction is interpolated. The numerical error is about ±0.26 eV, mostly from the basis. The basis's share of that error isn't measured for this crystal, but is taken as 40% of the correction, and at least 0.25 eV.", "The compact d levels of Ag and V converge very slowly with the basis in GW, so where they form a band edge, the gap rests on the DFT code's correction for that basis, and may be off by a few tenths of an eV. Its accuracy isn't established for V, where the error may be larger.", "As is usual, this G₀W₀ takes only the self-energy's diagonal, and linearises the quasiparticle equation. The weights Z are from the runs without the basis correction.", "The DFT code gives the quasiparticle levels and their correction for the basis, and our own scripts extrapolate them in k-points and interpolate them onto a denser mesh of k-points.", "The remaining notes are on the crystal's structure and ground state.", "The crystal's relaxation moved far from the starting structure."]}, "run_times": {"this_property": ["G₀W₀@r²SCAN quasiparticle energies with their ground state, 2 runs (20 atoms, 695 bands, 100 eV screening cutoff): 16 s (12 k-points) and 34 s (3×3×3 k-mesh) on 16 vCPUs (AMD EPYC).", "r²SCAN single point with band energies, 2 runs (20 atoms, 36 k-points): 16 s (bands at 4 k-points) and 19 s (bands at 16 k-points) on 4 vCPUs (AMD EPYC).", "G₀W₀@r²SCAN quasiparticle energies without the basis correction, with their ground state (20 atoms, 3×3×3 k-mesh, 695 bands, 100 eV screening cutoff): 5.1 min on 4 vCPUs (Intel Xeon).", "G₀W₀@r²SCAN quasiparticle energies with the basis correction, with their ground state (20 atoms, 3×3×3 k-mesh, 471 bands, 100 eV screening cutoff): 5.4 min on 4 vCPUs (Intel Xeon).", "r²SCAN+SOC single point with band energies (20 atoms, 36 k-points, with a search for the band edges over many further k-points): 26 s on 16 vCPUs (AMD EPYC).", "Together these used 65 vCPU-minutes."]}}